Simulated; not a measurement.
{"formula": "RbPO3", "space_group": "Pnma", "property": "orbital make-up of the electronic states", "method": {"name": "r²SCAN, with Löwdin's projections of the states", "program": "our DFT code", "known_error": "In our tests on 61 crystals, our DFT code and VASP agreed within 0.05 eV on a centre and 1 point on a share nine times in ten, but another choice of orbitals often changes a share by 10 to 60% of itself, and typically moves a centre by 0.1 eV, or by 0.3 for an early metal's d and 0.7 for a metal's p."}, "notes": ["Our DFT code projects the states on free atoms' orbitals, made orthogonal by Löwdin's method, and our own script averages over energy, so counts and shares are approximate.", "A shell's centre is the mean energy of the middle 80% of its filled states, over all its element's atoms, and its marks are the means around their 10% and 90% points. Its count includes its share of the bonds, so a formally empty shell has one too.", "What a shell has below the lowest energy that is counted, as in the 2s bands of N, O and F, is left out, so its count can be short.", "Energies are from the valence-band top, and states are counted down to −12 eV, or −17 for Rb 4p. A shell may have gaps between its marks, so its centre is a mean and needn't be a level. Weight in a distant band can pull a mark far out, and the centre too.", "The shares of the highest filled and the lowest empty state are means over any states that are degenerate with them. Those within 0.3 eV can differ, since a flatter band nearby can outweigh that state.", "These states are calculated without spin–orbit coupling, which would split Rb 4p.", "The remaining notes are on the crystal's structure and ground state.", "A real form can lie above another if it is made at high pressure or temperature. DFT can also misrank two forms, as r²SCAN puts rutile above anatase, and hcp Co above bcc.", "The gap in r²SCAN is typically 20 to 30% too narrow, by our tests."], "caution": "Some of these results are doubtful; see the notes after them.", "structure": {"cell": {"a": 4.524, "b": 6.114, "c": 12.796}, "sites": [["Rb", "4c", 0.2228, 0.25, 0.0948], ["P", "4c", 0.3286, 0.25, 0.8248], ["O", "4c", 0.1718, 0.25, 0.7115], ["O", "8d", 0.229, 0.54, 0.3798]], "relaxed_in": "r²SCAN", "starting_structure": "a calculated one from the Materials Project"}, "values": {"filled_shells": {"Rb 4p": {"electrons_per_atom": 6.0, "centre_eV": -8.1, "lower_mark_eV": -8.2, "upper_mark_eV": -7.9}, "P 3p": {"electrons_per_atom": 1.2, "centre_eV": -5.32, "lower_mark_eV": -9.9, "upper_mark_eV": -1.6}, "O 2p": {"electrons_per_atom": 5.1, "centre_eV": -2.56, "lower_mark_eV": -6.8, "upper_mark_eV": -0.3}}, "shares_within_0.3_eV_of_the_valence_band_top_percent": {"O 2p": 98, "the rest": 2}, "shares_within_0.3_eV_of_the_conduction_band_bottom_percent": {"O 2p": 2, "the rest": 98}, "shares_of_the_highest_filled_state_percent": {"O 2p": 98, "the rest": 1}, "shares_of_the_lowest_empty_state_percent": {"O 2p": 1, "the rest": 99}}, "ground_state": {"method": "r²SCAN", "program": "our DFT code", "energy_above_hull_meV_per_atom": 12, "magnetic_order": "none"}, "notes_on_the_results": {"notes": ["The highest energy at which Rb 4p holds most of the states is −7.82 eV, and the next band begins 2.00 eV above that.", "The rest of the states lies in shells that aren't named, such as most elements' outer s, or in no orbital, as between the atoms. At the conduction-band bottom it is so large that the named shells are a poor description. Most metals' empty p shells aren't projected on, so their neighbours' counts and shares take in part of that weight.", "The remaining notes are on the crystal's structure and ground state.", "The crystal lies 12 meV per atom above another structure of this formula, a measured one (COD 2310557) in space group P2_1/c."]}, "run_times": {"this_property": ["Our DFT code, r²SCAN single point with density of states (20 atoms, 72 k-points, 540-point k-mesh for the density of states): 40 s on 16 vCPUs (Intel Xeon)."]}}